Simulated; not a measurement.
{"formula": "InSb", "space_group": "F-43m", "property": "point defect", "of": {"defect": "interstitial Ru"}, "method": {"name": "HSE06 supercell at one k-point, with the atoms relaxed from where r²SCAN+rVV10 left them after a search in PBEsol, and corrected for its size", "program": "VASP 6.6.1, with our DFT code for the band gap and the permittivities, and pydefect 0.10.1 for the correction", "known_error": "Twelve levels of V to Ni in five semiconductors, none an oxide or halide, lay 0.2 eV too near the valence band on average and up to 0.75; those tests had no relaxation in the hybrid and no 4d or 5d guest. This method failed a later check on impurities in Ge, which was that check's only host with a gap under 1 eV. It missed 9 of 19 measured levels, and we allowed at most a fifth. With each missed one put at a band edge, it was off by 31% of the gap on average, and a guess of mid-gap by 24%. That leaves out 11 more, which it hadn't settled or hadn't been run for."}, "notes": ["Charges from +4 to −2 were calculated, in a supercell of 54 atoms whose images lie 13.8 Å apart. There, at one mean-value k-point, away from Γ, VASP relaxed 25 defect structures with PBEsol, and then, with r²SCAN+rVV10, the best at each charge that the defect held. A relaxation stops, often at its first step in the second functional, once it is predicted to gain under 4 meV more in the first or 8 meV in the second, and that gain is counted. One that runs out of steps may have up to 50 meV left. The size correction (after Kumagai and Oba) uses a static permittivity of 16.0, from our DFT code's perturbation theory with r²SCAN. That functional gives this crystal a direct gap of only 0.12 eV, so the permittivity is a rough one, from a coarse k-mesh that avoids the points of high symmetry.", "Where Ru has a partly filled d or f shell, its levels are less sure, since its starting structures and spins come from semilocal functionals, and a hybrid too can misplace such a shell.", "Each charge's spin was chosen at a k-point that splits degenerate levels, and in PBEsol unless another came close there, so a higher one may be the true one. Only its likeliest places were calculated, so a lower one may have been missed. Only the nearest neighbours are listed, so longer bonds may be left out.", "The remaining notes are on the crystal's structure and ground state.", "With spin–orbit coupling a gap in r²SCAN+rVV10 is usually too narrow, so it needn't be nearer the real one than the gap without."], "caution": "Some of these results are doubtful; see the notes after them.", "values": {"host_band_gap_eV": 0.36, "stable_charges": [1, 0], "further_charges_may_be_stable": true, "transition_levels": [{"charges": "+1/0", "above_valence_band_eV": null, "below_conduction_band_eV": null}]}, "structure": {"cell": {"a": 6.521}, "sites": [["In", "4a", 0, 0, 0], ["Sb", "4c", 0.25, 0.25, 0.25]], "relaxed_in": "r²SCAN+rVV10", "starting_structure": "a measured one from the Crystallography Open Database"}, "ground_state": {"method": "r²SCAN+rVV10", "program": "our DFT code", "energy_above_hull_meV_per_atom": 0, "magnetic_order": "none"}, "notes_on_the_results": {"notes": ["VASP then relaxed the perfect cell and eight of the defect's structures in HSE06, on the same lattice but without dispersion forces. The perfect cell's atoms hardly moved. The valence-band top is the perfect cell's highest level, moved by r²SCAN's step from its k-point to the true top, and the gap of 0.4 eV is HSE06's by our DFT code. Spin–orbit coupling is left out, and may narrow that gap by up to a few tenths of an eV.", "With r²SCAN+rVV10, VASP also ran the states that are stable or nearly so in a larger supercell, of 128 atoms whose images lie 18.4 Å apart, but not every run there finished and came to rest. So they all keep the first cell's energies.", "As the Fermi level rises through the gap, the defect's charge goes from +1 to 0. (+1/0) isn't settled: at a charge of 0, a further electron may well be held like the one before it, but this method can't show by how much. It isn't known whether the defect can turn negative.", "Counting from the valence-band top, the study from r²SCAN+rVV10's energies, in the same gap, has (+2/+1) at 0.04 eV; (+1/0) at 0.27 eV.", "At a charge of +1, with one unpaired electron and 88% of the atoms' spin on one Ru, it has 3 In at 2.67 to 2.94 Å and 3 Sb at 2.67 to 2.72 Å.", "At a charge of +2 it can rearrange, but the best such structure that was found misses being stable by 0.26 eV where it comes nearest: it has 4 Sb at 2.62 to 2.77 Å and 3 In at 2.92 to 2.99 Å, and one Sb atom has moved 0.7 Å towards it.", "The defect's own relaxation in HSE06 gained 0.04 eV at +4, 0.06 eV at +3, 0.06 eV at +2, 0.41 eV at +1, 0.12 eV at 0, 0.04 eV at −1 and 0.06 eV at −2.", "These further numbers aren't settled. By HSE06's own states, at +4, +3, +2, +1, 0, −1 and −2, (+1/0) lies 0.23 eV inside the conduction band.", "In r²SCAN another spin lay about as low at a charge of +2, +1 and 0. The hybrid may not have been run with that spin, so such a charge may be more stable than it seems here.", "The functionals r²SCAN+rVV10, HSE06 and DD-RSH-CAM agree that this defect can turn positive (a donor level), but not on its charges: in r²SCAN+rVV10 it is stable at a charge of +2, +1 and 0; in HSE06 and DD-RSH-CAM at +1 and 0. A level counts here however deep it is, and needn't dope the crystal. Further charges may be stable in HSE06 and DD-RSH-CAM. No level has a value in two of them. These results aren't independent: each hybrid starts from r²SCAN+rVV10's structures and spins and tries no other charge, and r²SCAN+rVV10 takes HSE06's band edges.", "The remaining notes are on the crystal's structure and ground state.", "In r²SCAN+rVV10, a gap as narrow as this crystal's is often half the real one, or less."]}, "run_times": {"this_property": ["Our DFT code, r²SCAN single point, 2 runs (2 atoms): 3 s (8×8×8 k-mesh) and 7 s (5×5×5 k-mesh) on 4 vCPUs (Intel Xeon).", "Our DFT code, r²SCAN single point with band energies, 4 runs (2 atoms, 7×7×7 k-mesh): from 4 s (bands at 4 k-points) to 12 s (bands at 2 k-points) on 4 vCPUs (Intel Xeon), summing to 30 s.", "Our DFT code, HSE06 single point (2 atoms, 6×6×6 k-mesh): 5 s on 16 vCPUs (Intel Xeon).", "Our DFT code, HSE06 single point with band energies, 3 runs (2 atoms, 6×6×6 k-mesh, bands at 2 k-points): 9 to 46 s each on 16 vCPUs (Intel Xeon), summing to 65 s.", "Our DFT code, r²SCAN DFPT permittivity and Born charges with their ground state (2 atoms, 5×5×5 k-mesh): 37 s on 4 vCPUs (Intel Xeon).", "Our DFT code, r²SCAN DFPT Γ-point phonons with their ground state (2 atoms, 5×5×5 k-mesh): 40 s on 4 vCPUs (Intel Xeon).", "pydefect, finite-size charge corrections, 46 runs: 1 to 3 s each on 4 vCPUs, summing to 96 s.", "Its runs, timed or not, include those on the perfect crystal, and the semilocal search for the defect's structures."]}}